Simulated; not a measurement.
{"formula": "RuSe", "space_group": "P4/nmm", "property": "Mössbauer parameters", "of": {"nucleus": "99Ru"}, "method": {"name": "r²SCAN+rVV10", "program": "dft", "known_error": "In our tests its isomer shifts missed 11 measured ones by 0.06 mm/s on average, of a range of 1.9."}, "notes": ["The parameters are for atoms at rest. Velocities are for the γ ray of 89.4 keV. The coupling is eQVzz, for the excited level's tabulated quadrupole moment Q of +231 mb (Stone, IAEA, INDC(NDS)-0833, 2021).", "The isomer shift is against Ru metal, from the density at the nucleus by a straight line that is fitted to the measured shifts of 11 sites. Four of those are complex ions, which we calculated in salts of our own choice. We haven't compared this nucleus's calculated couplings with measured ones."], "structure": {"origin_choice": 2, "cell": {"a": 3.952, "c": 5.248}, "sites": [["Ru", "2a", 0.75, 0.25, 0], ["Se", "2c", 0.25, 0.25, 0.2614]], "relaxed_in": "r²SCAN+rVV10", "starting_structure": "a calculated one from the Alexandria database"}, "values": {"sites": {"Ru": {"isomer_shift_mm_per_s": -0.56, "quadrupole_coupling_mm_per_s": 0.28, "Vzz_1e21_V_per_m2": 3.65, "asymmetry": 0, "Vzz_axis": "along c"}}}, "ground_state": {"method": "r²SCAN+rVV10", "program": "dft", "energy_above_hull_meV_per_atom": 177, "magnetic_order": "none"}, "notes_on_the_results": {"notes": ["By Löwdin's projections, Ru's d orbitals hold 7.45 electrons, and dxy + dx²−y² − (dxz + dyz)/2 − dz² is −0.22, with z along the axis of Vzz. These counts move charge from anions to cations, so they compare only between sites with like neighbours, and to about 0.03 electron. A positive imbalance makes Vzz more positive, but uneven p orbitals, which aren't counted, often outweigh it."]}, "run_times": {"this_property": ["r²SCAN+rVV10 single point with electric field gradients, 2 runs (4 atoms): 9 s (4,840 k-points) and 17 s (11,760 k-points) on 16 vCPUs (Intel Xeon).", "r²SCAN+rVV10 single point (4 atoms, 2,592 k-points): 35 s on 4 vCPUs (Intel Xeon).", "Together these used 9.3 vCPU-minutes."]}}